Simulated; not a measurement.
{"formula": "BaLaGaS4", "space_group": "P2_1/m", "property": "electric field gradients and quadrupole couplings", "method": {"name": "r²SCAN+rVV10", "program": "dft", "known_error": "In our tests on 74 crystals, 83 quadrupole couplings of various elements lay typically 10% from the measured ones, and within 25% four times in five, though small ones can be far off."}, "notes": ["The gradients are for atoms at rest. Vzz is the tensor's principal value of largest size. A coupling is the size of eQVzz/h, for the isotope's tabulated quadrupole moment Q (Stone, IAEA, INDC(NDS)-0833, 2021). A site's number counts its element's sites in the structure's order.", "The remaining notes are on the crystal's structure and ground state.", "The gap in r²SCAN+rVV10 is typically 20 to 30% too narrow, by our tests."], "caution": "Some of these results are doubtful; see the notes after them.", "structure": {"cell": {"a": 6.636, "b": 6.661, "c": 8.529, "beta": 108.08}, "sites": [["Ba", "2e", 0.2369, 0.25, 0.4342], ["La", "2e", 0.2712, 0.25, 0.9452], ["Ga", "2e", 0.723, 0.25, 0.8125], ["S", "2e", 0.9171, 0.25, 0.6379], ["S", "2e", 0.9212, 0.25, 0.0805], ["S", "4f", 0.4923, 0.5087, 0.7655]], "relaxed_in": "r²SCAN+rVV10", "starting_structure": "a calculated one from the Alexandria database"}, "values": {"sites": {"Ba": {"Vzz_1e21_V_per_m2": -5.75, "asymmetry": 0.49, "isotope": "137Ba", "quadrupole_coupling_size_MHz": 32.8, "highest_NQR_line_MHz": 17.1}, "La": {"Vzz_1e21_V_per_m2": -10.1, "asymmetry": 0.96, "isotope": "139La", "quadrupole_coupling_size_MHz": 50.5, "highest_NQR_line_MHz": 9.74}, "Ga": {"Vzz_1e21_V_per_m2": -1.45, "asymmetry": 0.09, "Vzz_axis": "along a", "isotope": "69Ga", "quadrupole_coupling_size_MHz": 6.0, "highest_NQR_line_MHz": 3.0}, "S1": {"Vzz_1e21_V_per_m2": 8.58, "asymmetry": 0.06, "isotope": "33S", "quadrupole_coupling_size_MHz": 14.4, "highest_NQR_line_MHz": 7.2}, "S2": {"Vzz_1e21_V_per_m2": 7.55, "asymmetry": 0.21, "isotope": "33S", "quadrupole_coupling_size_MHz": 12.7, "highest_NQR_line_MHz": 6.38}, "S3": {"Vzz_1e21_V_per_m2": 6.18, "asymmetry": 0.18, "isotope": "33S", "quadrupole_coupling_size_MHz": 10.4, "highest_NQR_line_MHz": 5.21}}}, "ground_state": {"method": "r²SCAN+rVV10", "program": "dft", "energy_above_hull_meV_per_atom": 4, "magnetic_order": "none"}, "notes_on_the_results": {"notes": ["By Löwdin's projections, Ga's p orbital along the axis of Vzz holds 0.62 electrons, and the two across it 0.61 each on average. These counts move charge from anions to cations, so they compare only between sites with like neighbours, and to about 0.03 electron. In our tests an imbalance of under 0.2 electron followed the gradient poorly.", "Where the asymmetry is near 1, Vzz's sign and axis say little."]}, "run_times": {"this_property": ["r²SCAN+rVV10 single point with electric field gradients (14 atoms, 120 k-points): 12 s on 16 vCPUs (AMD EPYC).", "r²SCAN+rVV10 single point (14 atoms, 120 k-points): 18 s on 16 vCPUs (AMD EPYC).", "Together these used 8.0 vCPU-minutes."]}}